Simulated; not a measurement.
{"formula": "Sc4Ru2Zn", "space_group": "R-3m", "property": "orbital make-up of the electronic states", "method": {"name": "r²SCAN, with Löwdin's projections of the states", "program": "our DFT code", "known_error": "In our tests on 61 crystals, our DFT code and VASP agreed within 0.05 eV on a centre and 1 point on a share nine times in ten, but another choice of orbitals often changes a share by 10 to 60% of itself, and typically moves a centre by 0.1 eV, or by 0.3 for an early metal's d and 0.7 for a metal's p."}, "notes": ["Our DFT code projects the states on free atoms' orbitals, made orthogonal by Löwdin's method, and our own script averages over energy, so counts and shares are approximate.", "A shell's centre is the mean energy of the middle 80% of its filled states, over all its element's atoms, and its marks are the means around their 10% and 90% points. Its count includes its share of the bonds, so a formally empty shell has one too.", "In our tests against measurement (in arXiv:1505.05245 and arXiv:2007.11150), r²SCAN put the d states of Zn and Cd 1.6 to 3.2 eV too high.", "Energies are from the Fermi level, and states are counted down to −12 eV, or −17 for Sc 3d and Zn 3d. A shell may have gaps between its marks, so its centre is a mean and needn't be a level. Weight in a distant band can pull a mark far out, and the centre too.", "Densities of states are of both spins, and are converged to about 5%, except beside narrow peaks and in dips. Those at the Fermi level are averaged over about 0.1 eV, so beside a steep edge they take in its tail.", "The rest of the states lies in shells that aren't named, such as most elements' outer s, or in no orbital, as between the atoms. Most metals' empty p shells aren't projected on, so their neighbours' counts and shares take in part of that weight.", "The d shell of Sc is wide enough to take in part of the neighbours' states, so its weight in the filled states and at the Fermi level can be too high."], "values": {"filled_shells": {"Sc 3d": {"electrons_per_atom": 1.9, "centre_eV": -1.74, "lower_mark_eV": -3.4, "upper_mark_eV": -0.3}, "Ru 4d": {"electrons_per_atom": 7.7, "centre_eV": -2.0, "lower_mark_eV": -2.8, "upper_mark_eV": -1.3}, "Zn 3d": {"electrons_per_atom": 9.9, "centre_eV": -7.45, "lower_mark_eV": -7.5, "upper_mark_eV": -7.4}}, "states_at_the_fermi_level_per_eV_per_atom": 0.74, "mean_states_per_eV_per_atom_in_ranges_from_the_fermi_level": {"−1.5 to 0 eV": 0.59, "−0.3 to 0 eV": 0.75, "0 to 0.3 eV": 0.7, "0 to 1.5 eV": 0.7}, "shares_at_the_fermi_level_percent": {"Sc 3d": 58, "Ru 4d": 13, "the rest": 30}, "states_at_the_fermi_level_per_eV_per_atom_of_its_element": {"Sc 3d": 0.75, "Ru 4d": 0.33, "Zn 3d": 0.006}}, "structure": {"cell": {"a": 4.576, "c": 21.715}, "sites": [["Sc", "6c", 0, 0, 0.1303], ["Sc", "6c", 0, 0, 0.3821], ["Ru", "6c", 0, 0, 0.2546], ["Zn", "3a", 0, 0, 0]], "relaxed_in": "r²SCAN", "starting_structure": "a calculated one from the Alexandria database"}, "ground_state": {"method": "r²SCAN", "program": "our DFT code", "energy_above_hull_meV_per_atom": 108, "magnetic_order": "none"}, "notes_on_the_results": {"notes": ["Within 1.5 eV of the Fermi level the density of states, per eV and atom and averaged over about 0.1 eV, is highest (0.92) at −1.05 eV. Within 1.5 eV of the Fermi level it is lowest (0.22) at −0.50 eV."]}, "run_times": {"this_property": ["Our DFT code, r²SCAN single point with density of states (7 atoms, 9×9×9 k-mesh, 17×17×17 k-mesh for the density of states): 15 s on 16 vCPUs (AMD EPYC)."]}}